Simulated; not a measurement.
{"material": "amorphous Pr₀.₈B₀.₂O₁.₅ on monolayer WS₂", "family": "amorphous insulators on monolayer channels", "design": {"channel": "WS2", "host": "Pr", "guest": "B", "share": 0.2, "nitrogen": 0}, "what": "one periodic stack of amorphous Pr₀.₈B₀.₂O₁.₅ and monolayer WS₂, with two interfaces", "formula": "Pr35W12B9H8O70S24", "method": "A stack is periodic, with one perfect trigonal prismatic sheet of 12 formula units between the two faces of a film of the insulator. The film was melted and quenched alone by the learned potential PET-MAD, with every mass set to 25 u, and four hydrogens on each face, which extra anions balance (two H₂O in an oxide). Restraints kept it within 21 Å, the anions apart, and each hydrogen on an anion near its face. That potential, with D3's dispersion, laid the sheet on the film and set the stack's height. Then r²SCAN+rVV10 relaxed its atoms for up to about eight steps at Γ, and r²SCAN at one other k-point lined up the sheet and the film's middle by the potentials at their atoms. The insulator's edges are medians over 6 cells of the glass alone, which PET-MAD quenched and r²SCAN relaxed. They are from PBE0 with 1/ε∞ of exact exchange, in one snapshot of PET-MAD's zero-point and 300 K vibrations. The sheet is cut from the 2H crystal, as r²SCAN+rVV10 relaxes that. Its edges are the free sheet's in HSE06, each moved as spin–orbit coupling moves r²SCAN's. The code is our DFT code, but for the crystal, the spin–orbit shifts and the glass's ε∞, which are VASP's.", "check_against_measurements": {"summary": "This method failed its check, against 20 barriers for holes by photoemission on MoS₂ and WS₂ of one or more layers. A change of insulator was 1.31 eV off (root mean square), where 0.5 was allowed and predicting no change gives 1.28. The values were 1.0 eV off, and the worst, one each of TiO₂ and ZnO, 2.5 eV. Three changes of channel on silica were 0.95 eV off, against 0.57. Six conduction edges by internal photoemission were from 0.4 eV too low to 1.4 eV too high. These figures are from before hydrogen was tethered to the anions in the melt. The channel's gap, which the barrier for electrons subtracts, is unchecked, as are the density, the permittivity and the bonds.", "properties": {}}, "known_limit": "Where our DFT code holds a lanthanide's 4f shell in the core, it uses pslibrary's PAW files with an added f projector. That projector was set by agreement with VASP, so a repeat in VASP isn't wholly independent.", "caveats": ["The barriers rest on the dipoles of the film's faces, which the potential and the assumed amount of hydrogen set, and the standard errors leave that out. The potential feels no long-range field, and nothing keeps a film unpolarised. So a stack's barriers are for the film's middle, between faces whose own can differ by 2 eV. An insulator that is grown on a sheet may meet it quite differently, and its screening of the sheet's gap isn't included.", "A stack has a gap if r²SCAN gives it over 0.3 eV at its one k-point. The others are averaged in, and the mean is unsound if they are the majority.", "The learned potential treated Pr as La. DFT has Pr with its 4f shell in the core, so the edges leave out any 4f levels.", "By our own rule, a cell is partly crystallised if its cations' strongest Bragg peak is over half a perfect crystal's. Glassy ones have 0.15 to 0.4 of it, and some lie between.", "The hybrid's gaps of these glasses can miss those of real films by about 2 eV either way. Silica's is 9.9 eV against a measured 8.9 (Afanas'ev and Stesmans, 2000).", "The quick quench leaves defects in some films, such as molecules of water, or silicon with under four anions."], "this_stack": {"electron_barrier_ev": 3.148, "hole_barrier_ev": 0.229, "r2scan_gap_at_one_k_point_ev": 1.28}, "mean_of_all_stacks": {"electron_barrier_ev": 3.317, "hole_barrier_ev": 0.06, "percent_with_a_gap": 100.0}, "partly_crystallised": false, "strongest_bragg_peak_of_the_cations": 0.255, "closest_pair_across_without_hydrogen": {"atoms": "S–O", "angstrom": 2.8}, "hydrogens_on_no_anion": 0, "oxygens_with_two_or_more_hydrogens": 0, "quench_ps": 15.6, "structure_from_learned_potential": {"lattice_angstrom": [[10.97, 0.0, 0.0], [-5.485, 9.5, 0.0], [0.0, 0.0, 26.024]], "sites_fractional": [["W", 0.2094, 0.6623, 0.0541], ["S", 0.8771, 0.326, 0.9937], ["S", 0.8753, 0.3285, 0.1139], ["W", 0.3762, 0.9949, 0.0535], ["S", 0.0441, 0.662, 0.9929], ["S", 0.0418, 0.6613, 0.1136], ["W", 0.2111, 0.1608, 0.0541], ["S", 0.8755, 0.8278, 0.9936], ["S", 0.8766, 0.8272, 0.1127], ["W", 0.3765, 0.4948, 0.054], ["S", 0.0435, 0.1615, 0.9961], ["S", 0.0439, 0.161, 0.1139], ["W", 0.5424, 0.8277, 0.054], ["S", 0.2095, 0.4951, 0.995], ["S", 0.2107, 0.496, 0.1146], ["W", 0.5435, 0.3276, 0.0531], ["S", 0.2095, 0.9956, 0.993], ["S", 0.2096, 0.9941, 0.1137], ["W", 0.7094, 0.6606, 0.0533], ["S", 0.3758, 0.3283, 0.9936], ["S", 0.3777, 0.3281, 0.1134], ["W", 0.8752, 0.9935, 0.0545], ["S", 0.5425, 0.6611, 0.9937], ["S", 0.5438, 0.6614, 0.1137], ["W", 0.7092, 0.1609, 0.054], ["S", 0.3766, 0.8281, 0.9935], ["S", 0.3762, 0.829, 0.1139], ["W", 0.878, 0.4952, 0.0526], ["S", 0.5435, 0.161, 0.9934], ["S", 0.5429, 0.1624, 0.1137], ["W", 0.0437, 0.828, 0.0532], ["S", 0.7096, 0.4945, 0.9928], ["S", 0.7117, 0.4939, 0.1119], ["W", 0.0436, 0.3291, 0.055], ["S", 0.7103, 0.9945, 0.9943], ["S", 0.7092, 0.9947, 0.1144], ["O", 0.1804, 0.7315, 0.6837], ["O", 0.4643, 0.8311, 0.4767], ["O", 0.9948, 0.3407, 0.4051], ["O", 0.6813, 0.3491, 0.3322], ["O", 0.703, 0.1398, 0.2305], ["B", 0.3238, 0.7478, 0.4853], ["Pr", 0.8368, 0.6021, 0.3588], ["O", 0.0231, 0.6989, 0.751], ["O", 0.58, 0.2949, 0.5479], ["O", 0.2571, 0.0079, 0.2941], ["O", 0.0403, 0.8282, 0.3809], ["O", 0.3582, 0.0896, 0.6614], ["O", 0.5224, 0.0072, 0.5787], ["Pr", 0.8131, 0.3908, 0.7559], ["O", 0.2038, 0.519, 0.6258], ["Pr", 0.8598, 0.0154, 0.7489], ["O", 0.547, 0.6064, 0.704], ["Pr", 0.2465, 0.8272, 0.351], ["Pr", 0.7689, 0.2027, 0.5458], ["B", 0.658, 0.6911, 0.6713], ["O", 0.8516, 0.3018, 0.8361], ["O", 0.6407, 0.523, 0.2171], ["O", 0.4279, 0.4662, 0.3188], ["O", 0.9575, 0.989, 0.2527], ["O", 0.281, 0.9148, 0.8625], ["Pr", 0.9131, 0.1496, 0.8913], ["O", 0.9369, 0.5509, 0.673], ["O", 0.693, 0.8666, 0.8249], ["Pr", 0.1587, 0.2094, 0.4535], ["O", 0.0722, 0.867, 0.6033], ["O", 0.5667, 0.7289, 0.2482], ["Pr", 0.0327, 0.8352, 0.4697], ["O", 0.4814, 0.7881, 0.6159], ["B", 0.0539, 0.6188, 0.7095], ["O", 0.4148, 0.3981, 0.8093], ["O", 0.2305, 0.7716, 0.455], ["B", 0.4144, 0.4679, 0.4565], ["O", 0.6949, 0.1984, 0.4599], ["B", 0.0667, 0.2438, 0.5525], ["O", 0.9077, 0.4886, 0.5504], ["O", 0.9673, 0.1592, 0.5877], ["Pr", 0.593, 0.6368, 0.793], ["O", 0.7116, 0.9441, 0.3829], ["O", 0.7812, 0.7532, 0.316], ["O", 0.0201, 0.2875, 0.5113], ["O", 0.6196, 0.1774, 0.7983], ["O", 0.9309, 0.963, 0.8845], ["O", 0.2633, 0.6496, 0.5242], ["Pr", 0.4128, 0.4639, 0.2299], ["O", 0.7601, 0.256, 0.6272], ["Pr", 0.1706, 0.4179, 0.3376], ["Pr", 0.0501, 0.4943, 0.4674], ["O", 0.4328, 0.0547, 0.3843], ["Pr", 0.9497, 0.9897, 0.3458], ["O", 0.0313, 0.1673, 0.8074], ["Pr", 0.1352, 0.9309, 0.6974], ["O", 0.9055, 0.6069, 0.2636], ["B", 0.9775, 0.5366, 0.2782], ["O", 0.6691, 0.6496, 0.6225], ["O", 0.1641, 0.3321, 0.889], ["O", 0.9301, 0.1852, 0.3185], ["Pr", 0.6881, 0.4995, 0.4864], ["Pr", 0.1061, 0.6586, 0.5956], ["Pr", 0.1279, 0.0173, 0.8389], ["O", 0.5105, 0.9037, 0.7342], ["O", 0.9466, 0.4166, 0.2525], ["O", 0.7622, 0.8197, 0.6876], ["Pr", 0.7098, 0.4407, 0.6222], ["Pr", 0.8741, 0.8925, 0.6], ["Pr", 0.9544, 0.1961, 0.2325], ["O", 0.4945, 0.556, 0.4973], ["O", 0.8989, 0.5761, 0.444], ["O", 0.9512, 0.9887, 0.4489], ["B", 0.9159, 0.7143, 0.7722], ["O", 0.2545, 0.0836, 0.7637], ["Pr", 0.3493, 0.6655, 0.7023], ["Pr", 0.6993, 0.3585, 0.2404], ["O", 0.8337, 0.1984, 0.7202], ["Pr", 0.4014, 0.5434, 0.581], ["Pr", 0.4125, 0.2468, 0.3454], ["O", 0.4421, 0.3607, 0.4425], ["O", 0.2054, 0.2779, 0.5538], ["O", 0.3877, 0.654, 0.7959], ["O", 0.183, 0.1984, 0.3675], ["O", 0.7895, 0.5998, 0.7843], ["O", 0.0796, 0.5147, 0.7354], ["Pr", 0.5535, 0.7048, 0.3467], ["Pr", 0.0366, 0.3043, 0.6669], ["Pr", 0.8113, 0.7539, 0.2311], ["O", 0.9488, 0.8519, 0.7792], ["O", 0.6715, 0.0874, 0.8729], ["Pr", 0.481, 0.9147, 0.8201], ["Pr", 0.4546, 0.0506, 0.468], ["B", 0.556, 0.9012, 0.5833], ["O", 0.6197, 0.3279, 0.7018], ["O", 0.4412, 0.2555, 0.2496], ["Pr", 0.3436, 0.1619, 0.5778], ["O", 0.3351, 0.6797, 0.3422], ["B", 0.712, 0.1928, 0.8369], ["Pr", 0.5751, 0.0902, 0.6772], ["Pr", 0.3876, 0.2925, 0.7139], ["O", 0.2437, 0.395, 0.7209], ["O", 0.2455, 0.0569, 0.4925], ["O", 0.0272, 0.076, 0.6836], ["O", 0.6839, 0.6514, 0.4161], ["O", 0.3001, 0.4702, 0.4367], ["O", 0.4327, 0.3681, 0.6243], ["Pr", 0.697, 0.8368, 0.4674], ["Pr", 0.1787, 0.416, 0.8024], ["O", 0.8186, 0.746, 0.5201], ["O", 0.051, 0.5779, 0.3237], ["Pr", 0.7628, 0.1888, 0.3729], ["O", 0.182, 0.359, 0.2515], ["O", 0.681, 0.925, 0.5592], ["H", 0.3734, 0.1548, 0.2492], ["H", 0.1786, 0.9978, 0.2738], ["H", 0.6324, 0.0623, 0.2109], ["H", 0.5369, 0.7902, 0.2339], ["H", 0.2709, 0.8848, 0.8979], ["H", 0.7705, 0.8874, 0.8501], ["H", 0.4204, 0.3429, 0.8369], ["H", 0.2125, 0.3902, 0.9182]]}, "structure_after_r2scan": {"lattice_angstrom": [[10.97, 0.0, 0.0], [-5.485, 9.5, 0.0], [0.0, 0.0, 26.024]], "sites_fractional": [["W", 0.2786, 0.6839, 0.0587], ["S", 0.9457, 0.3488, 0.9981], ["S", 0.9442, 0.3498, 0.1185], ["W", 0.4447, 0.0169, 0.0579], ["S", 0.1127, 0.6835, 0.9976], ["S", 0.1108, 0.6825, 0.1187], ["W", 0.2777, 0.1827, 0.058], ["S", 0.9449, 0.85, 0.9978], ["S", 0.9458, 0.8493, 0.1188], ["W", 0.4457, 0.5163, 0.0588], ["S", 0.1105, 0.1828, 0.9984], ["S", 0.1118, 0.1822, 0.1193], ["W", 0.611, 0.8491, 0.0581], ["S", 0.279, 0.5168, 0.9991], ["S", 0.2788, 0.5171, 0.1193], ["W", 0.6121, 0.3503, 0.0578], ["S", 0.2773, 0.016, 0.9975], ["S", 0.2782, 0.0163, 0.1184], ["W", 0.779, 0.6826, 0.0584], ["S", 0.4447, 0.3502, 0.9978], ["S", 0.4449, 0.3483, 0.1183], ["W", 0.9451, 0.0156, 0.0586], ["S", 0.6118, 0.6823, 0.9981], ["S", 0.6128, 0.684, 0.1187], ["W", 0.7775, 0.1829, 0.0583], ["S", 0.4445, 0.8495, 0.9978], ["S", 0.4456, 0.851, 0.1188], ["W", 0.9453, 0.5167, 0.0576], ["S", 0.6117, 0.1832, 0.9974], ["S", 0.6107, 0.1836, 0.1181], ["W", 0.1112, 0.8491, 0.0581], ["S", 0.7788, 0.517, 0.9974], ["S", 0.7796, 0.5156, 0.1184], ["W", 0.1121, 0.3492, 0.0591], ["S", 0.7785, 0.0157, 0.9984], ["S", 0.7776, 0.0159, 0.1188], ["O", 0.1493, 0.7238, 0.6797], ["O", 0.4402, 0.8221, 0.4776], ["O", 0.9756, 0.3381, 0.4049], ["O", 0.6651, 0.3471, 0.3355], ["O", 0.6922, 0.1438, 0.2281], ["B", 0.2993, 0.7417, 0.4854], ["Pr", 0.82, 0.6014, 0.36], ["O", 0.9946, 0.7017, 0.7449], ["O", 0.5635, 0.2762, 0.5402], ["O", 0.2476, 0.0016, 0.2945], ["O", 0.0212, 0.8264, 0.3798], ["O", 0.3306, 0.0837, 0.654], ["O", 0.505, 0.0004, 0.5792], ["Pr", 0.786, 0.3767, 0.7551], ["O", 0.173, 0.5085, 0.6238], ["Pr", 0.8399, 0.0029, 0.7498], ["O", 0.4912, 0.5742, 0.6927], ["Pr", 0.2296, 0.8235, 0.3538], ["Pr", 0.7536, 0.1987, 0.5449], ["B", 0.6221, 0.6689, 0.6715], ["O", 0.855, 0.3049, 0.8348], ["O", 0.6264, 0.5098, 0.2056], ["O", 0.4127, 0.458, 0.3205], ["O", 0.9361, 0.9827, 0.249], ["O", 0.2705, 0.9016, 0.8572], ["Pr", 0.9388, 0.165, 0.8926], ["O", 0.9065, 0.5392, 0.6709], ["O", 0.6533, 0.843, 0.8196], ["Pr", 0.1394, 0.212, 0.452], ["O", 0.0461, 0.8557, 0.598], ["O", 0.5435, 0.71, 0.2466], ["Pr", 0.0124, 0.8384, 0.4689], ["O", 0.4642, 0.7783, 0.6143], ["B", 0.0232, 0.6132, 0.7068], ["O", 0.3934, 0.39, 0.7973], ["O", 0.2085, 0.7671, 0.4536], ["B", 0.3922, 0.4671, 0.4552], ["O", 0.6777, 0.1355, 0.4606], ["B", 0.0493, 0.2429, 0.5507], ["O", 0.8742, 0.4767, 0.549], ["O", 0.948, 0.1522, 0.5843], ["Pr", 0.5681, 0.6262, 0.78], ["O", 0.6943, 0.9382, 0.3781], ["O", 0.7598, 0.7464, 0.3157], ["O", 0.0043, 0.2938, 0.5112], ["O", 0.6131, 0.1742, 0.806], ["O", 0.9901, 0.9973, 0.9033], ["O", 0.2344, 0.6447, 0.5243], ["Pr", 0.3975, 0.4484, 0.2348], ["O", 0.7475, 0.2479, 0.6295], ["Pr", 0.1541, 0.4171, 0.3382], ["Pr", 0.0291, 0.4955, 0.4667], ["O", 0.424, 0.0506, 0.3843], ["Pr", 0.928, 0.9837, 0.3461], ["O", 0.0157, 0.1491, 0.8108], ["Pr", 0.1136, 0.9242, 0.6904], ["O", 0.8809, 0.6012, 0.2647], ["B", 0.9578, 0.5343, 0.2792], ["O", 0.6627, 0.6487, 0.6239], ["O", 0.154, 0.3808, 0.8876], ["O", 0.9141, 0.1836, 0.3186], ["Pr", 0.6692, 0.5144, 0.4885], ["Pr", 0.0732, 0.6458, 0.5937], ["Pr", 0.1134, 0.9949, 0.8331], ["O", 0.4784, 0.8998, 0.7295], ["O", 0.9287, 0.4165, 0.2521], ["O", 0.7108, 0.7804, 0.702], ["Pr", 0.686, 0.427, 0.6205], ["Pr", 0.848, 0.8846, 0.6003], ["Pr", 0.9387, 0.1933, 0.2348], ["O", 0.4655, 0.5506, 0.4977], ["O", 0.8754, 0.5746, 0.4448], ["O", 0.9326, 0.9931, 0.4458], ["B", 0.8864, 0.7026, 0.7718], ["O", 0.2319, 0.0799, 0.7563], ["Pr", 0.3153, 0.6567, 0.6989], ["Pr", 0.6825, 0.3552, 0.2459], ["O", 0.8158, 0.1882, 0.724], ["Pr", 0.3744, 0.5366, 0.5803], ["Pr", 0.3922, 0.2378, 0.3488], ["O", 0.4234, 0.3626, 0.4405], ["O", 0.1877, 0.2759, 0.5518], ["O", 0.3582, 0.6407, 0.7887], ["O", 0.1628, 0.192, 0.3661], ["O", 0.7636, 0.5825, 0.7829], ["O", 0.0501, 0.512, 0.7349], ["Pr", 0.5361, 0.6989, 0.3477], ["Pr", 0.9951, 0.2903, 0.6625], ["Pr", 0.7887, 0.7457, 0.2327], ["O", 0.9151, 0.8355, 0.7862], ["O", 0.696, 0.0722, 0.8671], ["Pr", 0.4731, 0.9143, 0.8151], ["Pr", 0.4379, 0.0395, 0.4687], ["B", 0.539, 0.8943, 0.5828], ["O", 0.5918, 0.3133, 0.7007], ["O", 0.4253, 0.2453, 0.2526], ["Pr", 0.3272, 0.1625, 0.5709], ["O", 0.3159, 0.6742, 0.3413], ["B", 0.7212, 0.1874, 0.8374], ["Pr", 0.543, 0.081, 0.6715], ["Pr", 0.361, 0.2874, 0.706], ["O", 0.1989, 0.3697, 0.7141], ["O", 0.2258, 0.0567, 0.4884], ["O", 0.9756, 0.0386, 0.6775], ["O", 0.6638, 0.6573, 0.417], ["O", 0.2784, 0.4691, 0.4339], ["O", 0.4289, 0.3694, 0.6161], ["Pr", 0.6848, 0.856, 0.4658], ["Pr", 0.15, 0.4083, 0.7953], ["O", 0.7993, 0.7543, 0.5188], ["O", 0.031, 0.5769, 0.3245], ["Pr", 0.744, 0.1807, 0.3741], ["O", 0.1656, 0.3625, 0.2491], ["O", 0.6651, 0.9223, 0.5587], ["H", 0.3572, 0.1436, 0.2554], ["H", 0.1641, 0.9879, 0.2767], ["H", 0.6108, 0.0538, 0.2208], ["H", 0.5031, 0.7664, 0.2361], ["H", 0.2445, 0.8547, 0.8901], ["H", 0.7091, 0.8731, 0.8506], ["H", 0.4061, 0.3265, 0.8192], ["H", 0.2238, 0.4476, 0.9105]]}, "definitions": "The barrier for holes is the channel's valence edge less the insulator's, and that for electrons is the insulator's conduction edge less the channel's. By our own rule, the glass's valence edge passes over one filled level for every 20 anions, which in oxides usually puts it 0.2 to 0.7 eV under the highest, and with nitrogen can put it further. Its conduction edge passes over up to as many empty levels that are spread over fewer than ten atoms.", "run_times": ["r²SCAN and HSE06 on the channel in our DFT code, 2 runs (3 to 12 atoms): 22 to 28 s each on 16 vCPUs (AMD EPYC, Intel Xeon).", "melt, quench and vibrations of the glass with PET-MAD, 6 runs (100 atoms): 1,497 to 2,666 s each on 4 vCPUs (AMD EPYC).", "r²SCAN relaxation of the glass in our DFT code, 6 runs (100 atoms): 175 to 558 s each on 16 vCPUs (AMD EPYC).", "levels of the glass in our DFT code, once with HSE06 and twice with dielectric-dependent PBE0, 6 runs (100 atoms): 219 to 493 s each on 16 vCPUs (AMD EPYC, Intel Xeon).", "melt and quench of the film with PET-MAD, 16 runs (122 atoms): 858 to 2,752 s each on 4 vCPUs (AMD EPYC, Intel Xeon).", "relaxation of the sheet on the film with PET-MAD and D3, 16 runs (158 atoms): 400 to 830 s each on 4 vCPUs (AMD EPYC).", "r²SCAN+rVV10 relaxation of the stack in our DFT code, 16 runs (158 atoms): 98 to 205 s each on 16 vCPUs (AMD EPYC, Intel Xeon)."]}